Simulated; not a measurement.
{"formula": "La0.75Y0.25NbO4", "space_group": "C2/c", "property": "random alloy", "of": {"alloy": "La1-xYxNbO4", "x": 0.25}, "method": {"name": "r²SCAN on a special quasirandom cell of 120 atoms, at 0 K and without the entropy of mixing; the gap is HSE06's without spin–orbit coupling, self-consistent on one k-point, plus what a dense mesh adds in the end members, and with degenerate band edges averaged", "program": "The DFT code, and icet 4.0 for the arrangement", "known_error": "In our tests on 35 oxides of early transition metals to which it gave over 4 eV, HSE06's gap was always wider than the measured one, mostly an edge of absorption, by 1.0 eV on average; in 15 alloys, mostly of tetrahedral semiconductors, its bowing was 0.2 eV off on average."}, "notes": ["A point with no name holds a band edge of an end member, and in the alloy may lie on a valley's slope.", "In our tests two codes' mixing energies differed by up to 1.3 meV per atom, which here would be 0.04 eV in the interaction parameter.", "The distances are means over each shared site's 8 nearest atoms.", "Coordinates of k are in the reciprocal axes of the conventional cell."], "values": {"band_gap_eV": 5.33, "band_gap_with_spin_orbit_eV": 5.33, "gap_type": "indirect", "valence_top_at": "Γ", "conduction_bottom_at": "zone-boundary point k = (0, 1, 0)", "least_direct_gap_eV": 5.41, "gaps_to_the_conduction_edge_at_other_points_eV": {"near k = (0.11, 0.01, 0.38)": 5.38, "near k = (0.01, 0, 0.31)": 5.47, "near k = (0.8, 0, −0.34)": 5.56}, "bowing_at_this_x_eV": 0.04, "end_members_gaps_in_this_structure_eV": {"LaNbO4": 5.37, "YNbO4": 5.24}, "mixing_energy_meV_per_atom": 7.4, "interaction_parameter_eV_per_shared_site": 0.237, "formation_energy_eV_per_atom": -3.427, "density_g_per_cm3": 5.78, "volume_Å3_per_atom": 13.57, "volume_above_vegards_law_percent": 0.1, "mean_nearest_neighbour_distances_Å": {"La–O": 2.5, "Y–O": 2.4}}, "structure": {"cell": {"a": 7.331, "b": 11.423, "c": 5.209, "beta": 131.71}, "sites": [[{"La": 0.75, "Y": 0.25}, "4e", 0, 0.1285, 0.25], ["Nb", "4e", 0, 0.608, 0.25], ["O", "8f", 0.1528, 0.2934, 0.661], ["O", "8f", 0.2409, 0.4663, 0.1832]], "relaxed_in": "r²SCAN", "starting_structure": "one between the relaxed LaNbO4 and YNbO4, both begun in the structure of LaNbO4, which is a measured one from the Crystallography Open Database"}, "ground_state": {"method": "r²SCAN", "program": "dft", "energy_above_hull_meV_per_atom": 7}, "notes_on_the_results": {"notes": ["The structure is the supercell's average, in LaNbO4's symmetry, and the atoms lie up to 0.14 Å from its sites. A learned potential took the relaxation's first steps, and DFT finished it.", "The formation energy is relative to double hcp La, hcp Y (ferromagnetic in r²SCAN, unlike the real metal; the moments lower that metal by about 40 meV per Y atom), bcc Nb and O₂ molecules."]}, "run_times": {"this_property": ["r²SCAN single point, 6 runs (12 atoms): from 9 s (80 k-points) to 14 s (288 k-points) on 4 vCPUs, summing to 65 s.", "r²SCAN relaxation, 2 runs (12 atoms): 10 s (60 k-points, 8 steps) and 16 s (75 k-points, 6 steps) on 4 vCPUs.", "r²SCAN relaxation (120 atoms, 2×2×2 k-mesh, 6 steps): 2.2 min on 16 vCPUs (AMD EPYC).", "r²SCAN single point with band energies, 7 runs (12 atoms): from 6 s (10 k-points, bands at 6 k-points) to 17 s (60 k-points, bands at 119 k-points) on 4 vCPUs, summing to 62 s.", "r²SCAN single point with band energies, 2 runs: 7 s (12 atoms, 75 k-points, bands at 111 k-points) and 58 s (120 atoms, 1 k-point, bands at 10 k-points) on 16 vCPUs (AMD EPYC).", "The learned potential PET-MAD, first guess at the structure, which DFT may not use (12 atoms): 11 s on 4 vCPUs (Intel Xeon).", "The learned potential PET-MAD, relaxations of the shaken end members, with the choice of their supercell (120 atoms): 34 s on 4 vCPUs (Intel Xeon).", "HSE06 single point with band energies, 4 runs (12 atoms, bands at 6 k-points): from 16 s (32 k-points) to 25 s (10 k-points) on 16 vCPUs (AMD EPYC), summing to 75 s.", "icet and the learned potential PET-MAD, search for a special quasirandom structure, and its relaxation to start DFT from (120 atoms): 47 s on 4 vCPUs (Intel Xeon).", "r²SCAN+SOC single point with band energies, 2 runs (12 atoms, 10 k-points, bands at 6 k-points): 11 to 13 s each on 4 vCPUs (AMD EPYC).", "HSE06 single point with unfolded bands (120 atoms, 1 k-point, bands at 6 k-points): 82 min on 16 vCPUs (AMD EPYC).", "Together these used 23 vCPU-hours.", "Its runs, timed or not, include those on its pure end members."]}}